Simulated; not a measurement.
{"material": "A free film of monoclinic (P2₁/c) HfO2 with (001) faces, 6 layers of cations thick, at -3% biaxial strain, bare", "series": ["A free film of monoclinic (P2₁/c) HfO2 with (001) faces, 6 layers of cations thick, bare. What changes is the strain.", "A free film of a compound in the phase monoclinic (P2₁/c) with (001) faces, 6 layers of cations thick, at -3% biaxial strain, bare. What changes is the compound.", "A free film of HfO2 with faces that come from the fluorite cube's {100}, 6 layers of cations thick, at -3% biaxial strain, bare. What changes is the phase and its face."], "method": "Plane-wave PAW DFT in VASP 6.6.1, with static nuclei and a 600 eV cutoff, on a neutral periodic film of Hf12O24 with 14 Å of vacuum and a dipole correction. It was cut from the crystal's r²SCAN+rVV10 structure (indexed on a cell of 5.087, 5.183 and 5.249 Å at 90.0°, 99.3° and 90.0°), with a face of 4.934 × 5.027 Å at 90.0°. Energies are on a 2×2 k-mesh that is shifted off Γ. Levels are on a 2×2 one with Γ, which can miss a band's edge, and so are HSE06's energies, as differences from r²SCAN+rVV10's. One-shot HSE06 is HSE06's energy and levels on r²SCAN+rVV10's orbitals, without self-consistency. There is no vibrational energy, substrate or electrode. The learned potential PET-MAD, with an electrostatic term of ours, relaxed 157 arrangements of a face on 1 cut between the layers of cations, with the inside held, and then 10 whole films. It also relaxed 5 starts made from the forms that like films take at another thickness or strain, in a smaller cell or in a like compound. With steps from PET-MAD, r²SCAN+rVV10 relaxed 1 structure. No larger cell was searched, and no other phase unless this film or a like one fell into it. Every atom was free, with no symmetry. The other functionals' values are single points on that structure and on its crystal's. By our own marks, a film keeps its phase if at most a twentieth of its middle layers' bonds break, as few are new, and as vectors they lie within 0.42 Å of the crystal's on average. A bond that moves by over 1.2 Å counts as broken.", "known_errors": ["r²SCAN+rVV10's bare surface energies, as means over Wulff shapes, against 17 measured on oxides, nearly all by calorimetry on powders: 28% off on average (our mark is 25%), and 7 are too large in size; the changes between them are 79% off (mark 50%), and 37 of 49 go the right way. This missed our marks. The measurements disagree too: monoclinic ZrO2 has 3.45 J/m² by its heat of solution (Radha et al., 2009), and 1.93 by that of adsorbing water (Drazin and Castro, 2015).", "r²SCAN+rVV10's shifts of the outer atoms, against 18 from diffraction on TiO2, Al2O3, MgO and ZnO: 64% off on average (our mark is 40%), and 12 are too large in size; 16 of 18 have the right sign. This missed our marks.", "The crystals' ionisation energies in HSE06, one-shot or self-consistent, against 9 from photoemission on oxides and GaN: 7% off on average (our mark is 10%), and 3 are too large in size; the changes between them are 71% off (mark 50%), and 24 of 27 go the right way. This missed our marks.", "A search with twice the effort, from another seed, found a lower form, by over 0.02 J/m², in 0 of 40 bare films that keep their phase. The largest gain was 0.00 J/m², or 0% of their mean surface energy.", "The records give the forms so found, but a film with no such start may have missed as much.", "In PBEsol, Quantum ESPRESSO's energies for each area differ from VASP's by 1.1% on average, in 82 of our bare films.", "On average over the 348 of our bare HfO2 films that had both, one-shot HSE06 differs from self-consistent HSE06 by 0.3% in the energy for each area, +0.05 eV (+0.6%) in the ionisation energy and +0.13 eV (+2.5%) in the gap.", "Another code, our DFT code, with its own PAW files, puts the polar, antipolar and tetragonal crystals' r²SCAN+rVV10 energies over the monoclinic's within 2.1 meV per cation of VASP's, and within 3.5%."], "thickness_at_the_crystal's_density_nm": 1.61, "r²SCAN+rVV10_phase": "Of the 42 bonds that its middle has as cut, it has broken 0, and it has made 0 new. As vectors they lie 0.11 Å from the crystal's. The coordination there is 6.4. So it keeps its phase.", "energies": {"about": "The film's energy over that of its crystal under the same strain, for the area of its two faces, so it's their mean.", "surface_energy_J_per_m2": {"r²SCAN+rVV10": 1.869, "r²SCAN": 1.603, "PBEsol": 1.547, "LDA": 1.859, "one-shot HSE06": 1.458, "HSE06": 1.455, "spread_as_percent_of_the_main_value": 22}, "the_compound's_usual_phase": "monoclinic (P2₁/c)", "the_film's_energy_over_that_phase's_crystal_meV_per_cation": {"r²SCAN+rVV10": 573.3, "r²SCAN": 512.8, "PBEsol": 486.9, "LDA": 531.4, "one-shot HSE06": 464.9, "HSE06": 463.0}, "its_own_crystal's_part_of_that_meV_per_cation": {"r²SCAN+rVV10": 90.9, "r²SCAN": 99.1, "PBEsol": 87.8, "LDA": 51.8, "one-shot HSE06": 88.6, "HSE06": 87.7}}, "r²SCAN+rVV10_stress": {"about": "The film's stress beyond its crystal's, as the mean of its two faces. It's positive where a face would shrink, and x is along the cell's first axis.", "surface_stress_N_per_m": {"xx": 4.24, "yy": 6.2, "xy": 5.49}, "the_crystal's_own_GPa": {"xx": -14.52, "yy": -13.69, "xy": 0.0}}, "levels_eV": {"the_top's_vacuum_over_the_bottom's": {"r²SCAN+rVV10": 0.0, "r²SCAN": 0.0, "PBEsol": 0.0, "LDA": 0.0, "HSE06": 0.0}, "about_the_edges": "Against the vacuum beside each face. The film's own edges are its last filled and first empty levels, wherever in the film they lie. The crystal's edges are those of the bulk, placed by the mean potential at the middle layers' cations, so they leave out surface states and confinement.", "the_film's_own_edges": {"r²SCAN+rVV10": {"top": {"ionisation_energy": 7.73, "electron_affinity": 3.38}, "bottom": {"ionisation_energy": 7.73, "electron_affinity": 3.38}, "gap": 4.35}, "one-shot HSE06": {"top": {"ionisation_energy": 8.51, "electron_affinity": 2.93}, "bottom": {"ionisation_energy": 8.51, "electron_affinity": 2.93}, "gap": 5.57}, "HSE06": {"top": {"ionisation_energy": 8.46, "electron_affinity": 3.0}, "bottom": {"ionisation_energy": 8.46, "electron_affinity": 3.0}, "gap": 5.46}}, "the_crystal's_edges": {"r²SCAN+rVV10": {"top": {"ionisation_energy": 8.09, "electron_affinity": 3.4}, "bottom": {"ionisation_energy": 8.09, "electron_affinity": 3.4}, "gap": 4.69}, "one-shot HSE06": {"top": {"ionisation_energy": 8.82, "electron_affinity": 2.94}, "bottom": {"ionisation_energy": 8.82, "electron_affinity": 2.94}, "gap": 5.88}, "HSE06": {"top": {"ionisation_energy": 8.82, "electron_affinity": 3.03}, "bottom": {"ionisation_energy": 8.82, "electron_affinity": 3.03}, "gap": 5.79}}}, "r²SCAN+rVV10_structure": {"about": "Coordinations are Hoppe's effective ones, with their weighted bond lengths. An anion's charge is Bader's, with its hydrogens'. A face's anions are those down to 1.2 Å under its outer layer of cations.", "space_group_within_0.05_A": "P-1", "its_cut_leaves_two_like_faces": true, "the_crystal": {"coordination": 6.6, "bond_A": 2.098, "bader_charge_e": 2.64, "anions": ["4 O on 3 cations at 2.05 Å, -1.29 e", "4 O on 4 cations at 2.17 Å, -1.35 e"]}, "layers_of_cations_from_the_top": {"coordination": [4.8, 6.2, 6.4, 6.4, 6.2, 4.8], "bond_A": [2.033, 2.087, 2.095, 2.095, 2.087, 2.033], "bader_charge_e": [2.58, 2.64, 2.64, 2.64, 2.64, 2.58]}, "spacings_between_them_A": [2.701, 2.693, 2.688, 2.693, 2.701], "their_changes_from_the_crystal's_percent": [0.8, 0.5, 0.4, 0.5, 0.8], "each_face's_anions_and_any_foreign_ones_inside": {"top": ["2 O on 2 cations at 2.00 Å, -1.27 e", "1 O on 3 cations at 2.04 Å, -1.27 e", "1 O on 4 cations at 2.21 Å, -1.35 e"], "bottom": ["2 O on 2 cations at 2.00 Å, -1.27 e", "1 O on 3 cations at 2.04 Å, -1.27 e", "1 O on 4 cations at 2.21 Å, -1.35 e"]}, "cell_A": [[4.934, 0.0, 0.0], [0.0, 5.027, 0.0], [0.0, 0.0, 29.6]], "fractional_positions": {"O": "0.4142 0.7163 0.7629; 0.9566 0.2091 0.7549; 0.9008 0.7218 0.7023; 0.4964 0.2582 0.6921; 0.4180 0.7629 0.6739; 0.0214 0.2977 0.6610; 0.9556 0.7946 0.6124; 0.5729 0.2508 0.5978; 0.4790 0.7441 0.5846; 0.0968 0.2025 0.5688; 0.0309 0.7022 0.5221; 0.6513 0.2464 0.5060; 0.5553 0.7539 0.4940; 0.1757 0.2982 0.4779; 0.1098 0.7979 0.4311; 0.7275 0.2563 0.4154; 0.6337 0.7497 0.4022; 0.2508 0.2058 0.3876; 0.1849 0.7028 0.3389; 0.7881 0.2375 0.3261; 0.7099 0.7422 0.3079; 0.3053 0.2785 0.2977; 0.2497 0.7912 0.2451; 0.7920 0.2841 0.2371", "Hf": "0.6583 0.9686 0.7317; 0.1889 0.4755 0.7236; 0.7092 0.5380 0.6428; 0.2625 0.0392 0.6300; 0.7830 0.9594 0.5521; 0.3440 0.4604 0.5387; 0.8627 0.5401 0.4613; 0.4236 0.0409 0.4479; 0.9439 0.9613 0.3700; 0.4971 0.4625 0.3572; 0.0174 0.5249 0.2764; 0.5479 0.0318 0.2683"}}, "run_times": ["a crystal's r²SCAN+rVV10 relaxation in VASP, with steps from PET-MAD (12 atoms): 473 s on 16 vCPUs (AMD EPYC).", "a crystal's r²SCAN+rVV10 relaxation in VASP, with steps from PET-MAD (12 atoms): 1,036 s on 8 vCPUs (AMD EPYC).", "a search of the faces with the learned potential PET-MAD, 2 runs (36 atoms): 110 to 297 s each on 16 vCPUs (AMD EPYC).", "a film's r²SCAN+rVV10 relaxation in VASP, with steps from PET-MAD (36 atoms): 545 s on 16 vCPUs (AMD EPYC).", "relaxations with the learned potential PET-MAD (36 atoms): 47 s on 8 vCPUs (AMD EPYC).", "a film's single points in VASP, in r²SCAN+rVV10, r²SCAN, PBEsol and the LDA, with Bader's charges by critic2 (36 atoms): 419 s on 16 vCPUs (AMD EPYC).", "a film's one-shot HSE06 single point in VASP, after one in r²SCAN+rVV10 (36 atoms): 283 s on 16 vCPUs (AMD EPYC).", "a film's HSE06 single point in VASP, after one in r²SCAN+rVV10 (36 atoms): 1,603 s on 32 vCPUs (Intel Xeon).", "a crystal's single points in VASP, in r²SCAN+rVV10, r²SCAN, PBEsol and the LDA, with Bader's charges by critic2, 2 runs (12 atoms): 188 to 200 s each on 8 vCPUs (AMD EPYC).", "a crystal's one-shot HSE06 single point in VASP, after one in r²SCAN+rVV10, 3 runs (12 atoms): 103 to 137 s each on 8 vCPUs (AMD EPYC).", "a crystal's HSE06 single point in VASP, after one in r²SCAN+rVV10, 2 runs (12 atoms): 495 to 525 s each on 16 vCPUs (AMD EPYC).", "a crystal's single points in VASP, in r²SCAN+rVV10, r²SCAN, PBEsol and the LDA, with Bader's charges by critic2 (12 atoms): 176 s on 16 vCPUs (AMD EPYC).", "a crystal's HSE06 single point in VASP, after one in r²SCAN+rVV10 (12 atoms): 583 s on 32 vCPUs (AMD EPYC)."]}